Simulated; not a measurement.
{"formula": "Na4Cu(P3O9)2·4H2O", "space_group": "P-1", "property": "magnetic ground state among collinear orders", "method": {"name": "r²SCAN", "program": "dft", "known_error": "On insulators without a U in our tests, it told rightly whether a magnet has a net moment or is an antiferromagnet in 124 of 135, missed measured ordered moments by 0.4 μB on average, and gave an order to 9 of 22 that really have none. Its competing phases and elements may have used one too. Put on one zero, their energies agreed within 0.13 meV per atom in nine of ten, but about one magnetic run in fifty ended in another state."}, "notes": ["The moments are spins alone, and a site's is that within a sphere whose radius is about 0.4 of its atom's shortest bond.", "A label such as O2 counts that element's sites, in the structure's order."], "caution": "Some of these results are doubtful; see the notes after them.", "structure": {"cell": {"a": 7.048, "b": 7.827, "c": 8.332, "alpha": 85.3, "beta": 78.18, "gamma": 82.15}, "sites": [["Na", "2i", 0.1027, 0.321, 0.589], ["Na", "2i", 0.347, 0.4214, 0.2018], ["Cu", "1a", 0, 0, 0], ["H", "2i", 0.0406, 0.5879, 0.8351], ["H", "2i", 0.0533, 0.3944, 0.8913], ["H", "2i", 0.2445, 0.7882, 0.8086], ["H", "2i", 0.2607, 0.752, 0.9921], ["P", "2i", 0.2118, 0.0155, 0.2943], ["P", "2i", 0.3429, 0.7123, 0.4883], ["P", "2i", 0.4433, 0.2096, 0.8396], ["O", "2i", 0.0127, 0.5176, 0.1743], ["O", "2i", 0.0705, 0.935, 0.2197], ["O", "2i", 0.1646, 0.7912, 0.9213], ["O", "2i", 0.1743, 0.2001, 0.3294], ["O", "2i", 0.2255, 0.5848, 0.4453], ["O", "2i", 0.2348, 0.9059, 0.4623], ["O", "2i", 0.2365, 0.1865, 0.9052], ["O", "2i", 0.3992, 0.7002, 0.651], ["O", "2i", 0.4286, 0.977, 0.184], ["O", "2i", 0.4575, 0.2807, 0.6493], ["O", "2i", 0.4599, 0.6779, 0.0736]], "relaxed_in": "r²SCAN", "starting_structure": "a measured one from the Crystallography Open Database"}, "values": {"magnetic_order": "ferromagnetic", "kind_of_order_is_decided_in_this_method": false, "net_moment_μB_per_formula_unit": 1.0, "magnetisation_T": 0.026, "site_moments_μB": {"Cu": 0.75, "O2": 0.04}}, "ground_state": {"method": "r²SCAN", "program": "dft", "energy_above_hull_meV_per_atom": 25}, "notes_on_the_results": {"notes": ["The magnetic order is undecided, since the lowest states are too close to rank with confidence. One of them has opposed spins and no net moment, and the values are for another. The spins lie 7.0 Å or more apart and hardly couple, so they would be paramagnetic at all but the lowest temperatures.", "This is the lowest state found from nine collinear starts. With the full k-points, and relaxed only where that promised a gain, the best other state, in which the share of Cu–Cu pairs that are opposed is none at 7.05 Å, all at 7.83 Å and none at 8.33 Å, lies within 0.1 meV per Cu of it.", "Without a U, the gap in r²SCAN of a compound with moments on an open d shell can be several times too narrow."]}}